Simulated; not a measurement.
{"formula": "AlSCl7", "space_group": "Pc", "property": "Bader charges", "method": {"name": "r²SCAN+rVV10, with Bader's analysis of the density", "program": "our DFT code", "known_error": "In our tests on over 100 crystals, our DFT code's and VASP's mean charges of an element differed by 0.01 e in the median, and by about 0.3 e at most, in perchlorates, where our DFT code's match a calculation with all the electrons."}, "notes": ["Sites are numbered by element in the order of the structure's list, and are given only where an element's atoms differ by 0.05 e or more.", "A Bader charge is not an oxidation state: in a salt it's usually smaller, and in an alloy it also counts how the atoms share the space.", "Our own script averages the atoms' charges, and gives any maximum of the density on a bond between two like atoms of a non-metal or metalloid to those atoms.", "The remaining notes are on the crystal's structure and ground state.", "In a crystal of molecules, the gap in r²SCAN+rVV10 was typically 35 to 45% narrower than by G₀W₀ in our tests."], "structure": {"cell": {"a": 6.55, "b": 6.236, "c": 12.292, "beta": 102.38}, "sites": [["Al", "2a", 0, 0.0054, 0], ["S", "2a", 0.3429, 0.4179, 0.1602], ["Cl", "2a", 0.2744, 0.3763, 0.7729], ["Cl", "2a", 0.3106, 0.0788, 0.9778], ["Cl", "2a", 0.5152, 0.1991, 0.2594], ["Cl", "2a", 0.565, 0.426, 0.6005], ["Cl", "2a", 0.7739, 0.1606, 0.8736], ["Cl", "2a", 0.9739, 0.1225, 0.1609], ["Cl", "2a", 0.9635, 0.3364, 0.4913]], "relaxed_in": "r²SCAN+rVV10", "starting_structure": "a calculated one from the Materials Project"}, "values": {"mean_charges_e": {"Al": 2.46, "S": 0.95, "Cl": -0.49}, "charges_of_unlike_sites_e": {"Cl1": -0.1, "Cl2": -0.77, "Cl3": -0.08, "Cl4": -0.1, "Cl5": -0.78, "Cl6": -0.79, "Cl7": -0.79}, "mean_basin_volumes_Å3": {"Al": 4.5, "S": 14.2, "Cl": 31.9}}, "ground_state": {"method": "r²SCAN+rVV10", "program": "our DFT code", "energy_above_hull_meV_per_atom": 0, "magnetic_order": "none"}, "run_times": {"this_property": ["Our DFT code, r²SCAN+rVV10 single point with Bader charges (18 atoms, 90 k-points): 19 s on 16 vCPUs (AMD EPYC)."]}}